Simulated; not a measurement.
{"formula": "LiBa2UTe5", "space_group": "Cmc2_1", "property": "magnetic ground state among collinear orders", "method": {"name": "r²SCAN+rVV10", "program": "dft", "known_error": "On compounds of Ce, Yb and the actinides in our tests, it told rightly whether a magnet has a net moment or is an antiferromagnet in 29 of 41, and gave moments to 30 of 43 that have no magnetic order."}, "notes": ["The moments are spins alone, and a site's is that within a sphere whose radius is about 0.4 of its atom's shortest bond.", "A label such as Te2 counts that element's sites, in the structure's order.", "The values with spin–orbit coupling rest on a further run, with no atom moved and the spins started along c. All the others leave it out.", "A partly filled 5f shell has several states in r²SCAN, and a calculation can end in one that is up to 0.1 eV per atom above the lowest, with another gap and another ranking of the magnetic orders.", "The moments on uranium are the spins alone, without the orbital moment, which opposes the spin and is usually as large or larger. The real moments on uranium, and their order, may be quite different, or they may vanish.", "The fillings of the 5f orbitals in these states weren't compared, so some of the difference between them may not be a coupling of the spins.", "The ground state's band edges weren't searched for again with spin–orbit coupling, so its gap with that may be too wide. The ground state's two gaps alone don't show whether spin–orbit coupling has inverted the bands."], "caution": "Some of these results are doubtful; see the notes after them.", "values": {"magnetic_order": "antiferromagnetic", "kind_of_order_is_decided_in_this_method": true, "net_moment_μB_per_formula_unit": 0.0, "site_moments_μB": {"U": [1.82, -1.82], "Te2": [0.1, -0.1], "Te5": [0.12, -0.12]}, "with_spin_orbit": {"sizes_of_spin_moments_μB": {"U": 1.63}}, "without_it_on_the_same_k_points": {"sizes_of_spin_moments_μB": {"U": 1.82}}, "list_of_orders": [{"order": "the ground state's order (spins opposed in all of the U–U pairs at 4.66 Å, half at 7.51 Å and half at 10.13 Å)", "energy_meV_per_magnetic_atom": -24}, {"order": "spins opposed in none of the U–U pairs at 4.66 Å, all at 7.51 Å and all at 10.13 Å", "energy_meV_per_magnetic_atom": -8.4}, {"order": "spins opposed in none of the U–U pairs at 4.66 Å, all at 7.51 Å and none at 10.13 Å", "energy_meV_per_magnetic_atom": -7.5}, {"order": "spins opposed in none of the U–U pairs at 4.66 Å, half at 7.51 Å and all at 10.13 Å", "energy_meV_per_magnetic_atom": -6.3}, {"order": "parallel spins", "energy_meV_per_magnetic_atom": 0}]}, "structure": {"cell": {"a": 4.657, "b": 19.723, "c": 13.833}, "sites": [["Li", "4a", 0, 0.0594, 0], ["Ba", "4a", 0, 0.3786, 0.1299], ["Ba", "4a", 0, 0.3922, 0.7524], ["U", "4a", 0, 0.2945, 0.4277], ["Te", "4a", 0, 0.0023, 0.673], ["Te", "4a", 0, 0.1442, 0.4383], ["Te", "4a", 0, 0.1967, 0.0725], ["Te", "4a", 0, 0.212, 0.784], ["Te", "4a", 0, 0.4397, 0.3957]], "relaxed_in": "r²SCAN+rVV10", "starting_structure": "a calculated one from the Alexandria database"}, "ground_state": {"method": "r²SCAN+rVV10", "program": "dft", "energy_above_hull_meV_per_atom": 66}, "notes_on_the_results": {"notes": ["By their coarse meshes of k-points, the list's energies can be several meV off.", "One compound that might be among its lowest competing phases, BaUTe₄ (from the Materials Project, space group C2/m, with 12 atoms in its primitive cell), went uncalculated, so the energy above the hull may be too low.", "Spins are opposed in all of the U–U pairs at 4.66 Å. The spins form (110) layers 1.9 to 2.7 Å apart, two up and two down.", "This is the lowest state found from eight collinear starts. The list's distances and energies, per U, are from rougher runs with fewer k-points, on the structure relaxed from parallel spins. With the two compared states relaxed and with the full k-points, this state lies 26 meV per U below parallel spins. The list leaves out further states, from −4.1 up.", "In r²SCAN+rVV10, a gap as narrow as this crystal's is often half the real one, or less."]}}